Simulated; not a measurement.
{"material": "Re(0001) on LaGaO₃(120) (orthorhombic perovskite structure)", "family": "metal films on oxides and halides", "design": {"metal": "Re(0001)", "substrate": "LaGaO3(120)"}, "interface": "Re(0001) on LaGaO₃(120) (orthorhombic perovskite structure)", "metal_structure": "hcp", "model": "A clean film on a clean face, at 0 K. It is strained to a common cell with at least six of its atoms to a layer, and never to a smaller one or a multiple of that, even where the two lattices match, so it usually meets the face at many different sites. The work of adhesion is the work to part them, or twice the metal's surface energy if that is less. The contact angle follows from it by the Young–Dupré equation.", "method": "r²SCAN+rVV10 with PAW at 450 eV, in the DFT code. The learned potential PET-MAD searched for the face's reconstruction and the film's placing, and DFT relaxed the lowest that it found, with the ceramic's lower half held and the film's outer layers rigid. There is no dipole correction. Each material's crystal and surface energy, and an insulator's band edges, were calculated once beforehand, and aren't among this design's timed runs.", "check_against_measurements": {"summary": "The work of adhesion was compared with published wetting, mostly read at second hand (Harding 1970, Ogino 1973, Li 1992, Gladkikh 2015, and others). Nearly all is of liquid drops, whose works were divided by 0.78, the median ratio of the liquids' measured tensions to the calculated surface energies. On 46 pairs, changes were 0.73 J/m² off, against 0.84 for predicting none, but changes of substrate alone were no better than predicting none, and Fe, Co and Ni on silica came out about 1 J/m² too low. So the least change is supported only for a change of metal. A single contact angle, fitted to all pairs, does better, at 0.60. Pairs that reacted in the laboratory were left out, though some are allowed here, such as Ti on MgO. The angle was not scored, and the height and the barrier are unchecked. Three pairs that were found later, on Y₂O₃ and BaTiO₃, were missed by 0.4 to 0.6 J/m², and leave those figures nearly as they are. Only 16 of the listed crystals were compared, so the rest are unchecked, as are films of Sb, Bi and compounds.", "properties": {"work of adhesion": {"bar": "missed, with an error in a change of 0.73 J/m² where at most 0.45 was allowed, and 73% of signs right where 80% were needed", "least_change_taken_as_resolved": "0.8 J/m²"}}, "failed": {"a work of adhesion's change between two substrates": "an error in a change of 0.68 J/m², against a bar of 0.45 and 0.60 for predicting no change"}}, "known_limit": "The work to part is the strained film's, while the metal's surface energy is the unstrained one. The contact angle, the cap on the work of adhesion and any interface energy therefore mix the two, and may be biased where the strain changes the film's area by over 5%, as it does in this cell. The size of that bias wasn't calculated.", "caution": "Some of these results are doubtful; see the notes after them.", "work_of_adhesion_J_per_m2": 1.74, "work_to_part_J_per_m2": 1.74, "work_to_part_before_sides_relax_J_per_m2": 3.9, "work_to_part_by_PET_MAD_J_per_m2": 1.42, "given_back_as_sides_relax_J_per_m2": {"film": 0.63, "ceramic": 1.54}, "contact_angle_degrees": 117, "metal_surface_energy_J_per_m2": 3.21, "ceramic_surface_energy_mean_of_both_faces_J_per_m2": 1.56, "first_layer_above_highest_ceramic_atom_angstrom": 1.34, "first_layer_to_nearest_ceramic_atom": {"Re–O": {"least_angstrom": 1.87, "mean_angstrom": 2.86, "film_atoms": 12, "film_atoms_near_the_least": 5, "near_means_within_angstrom": 0.35}, "Re–La": {"least_angstrom": 3.09, "mean_angstrom": 3.7, "film_atoms": 12, "film_atoms_near_the_least": 4, "near_means_within_angstrom": 0.35}, "Re–Ga": {"least_angstrom": 2.61, "mean_angstrom": 3.52, "film_atoms": 12, "film_atoms_near_the_least": 3, "near_means_within_angstrom": 0.35}}, "in_the_top_angstrom_of_a_cell_of_the_bare_face": "2 O and 1 La", "area_angstrom2": 74.0, "film_principal_strains": [0.0005, -0.0611], "angle_as_laid_between_film_shortest_in_plane_bond_and_face_shortest_repeat_degrees": 0.0, "k_mesh": [5, 2, 1], "electron_barrier_with_HSE06_edges_eV": 2.25, "ceramic_HSE06_gap_on_its_mesh_eV": 5.53, "barrier_range_over_the_middle_atoms_eV": 0.75, "barrier_definition": "The bulk's HSE06 conduction edge, lined up on the electrostatic potential at the slab's middle atoms, less the slab's r²SCAN+rVV10 Fermi level. The range is the span of those atoms' line-ups. That span is between single sites of a thin, relaxed slab, and isn't the mean's error. In 173 test designs the innermost atoms alone moved the mean by at most about 0.25 eV.", "bulk_HSE06_and_r2SCAN_edges_seconds_on_16_CPUs": 175, "crystals": ["LaGaO₃ is indexed in Pnma, with a = 5.481 Å, b = 7.755 Å, c = 5.508 Å, as DFT relaxed it. It started from the Crystallography Open Database's entry 1526869, which PET-MAD relaxed first."], "structure_relaxed_by_PET_MAD": {"cell_angstrom": [[0.0, 5.508, 0.0], [-13.428, 0.0, 0.0], [0.0, 0.0, 29.004]], "elements": ["O", "O", "La", "O", "Ga", "Ga", "O", "La", "O", "O", "O", "O", "La", "O", "Ga", "Ga", "O", "La", "O", "O", "O", "O", "La", "O", "Ga", "Ga", "O", "La", "O", "O", "O", "O", "La", "O", "Ga", "Ga", "O", "La", "O", "O", "O", "O", "La", "O", "Ga", "Ga", "O", "La", "O", "O", "O", "O", "La", "O", "Ga", "Ga", "O", "La", "O", "O", "Re", "Re", "Re", "Re", "Re", "Re", "Re", "Re", "Re", "Re", "Re", "Re", "Re", "Re", "Re", "Re", "Re", "Re", "Re", "Re", "Re", "Re", "Re", "Re", "Re", "Re", "Re", "Re", "Re", "Re", "Re", "Re", "Re", "Re", "Re", "Re", "Re", "Re", "Re", "Re", "Re", "Re", "Re", "Re", "Re", "Re", "Re", "Re"], "positions_angstrom": [[-12.5, 0.548, 5.5], [-5.732, 4.667, 5.714], [-1.047, 5.444, 6.384], [-7.574, 2.326, 6.558], [-11.152, 5.506, 6.522], [-4.421, 0.019, 6.577], [-0.87, 3.146, 6.55], [-7.69, 0.042, 6.486], [-3.196, 1.364, 6.61], [-9.814, 4.277, 6.776], [-10.318, 1.453, 7.332], [-3.433, 4.195, 7.437], [-12.398, 2.671, 7.899], [-5.589, 0.497, 8.012], [-2.248, 2.703, 7.809], [-8.956, 2.759, 7.796], [-12.283, 5.054, 8.016], [-5.59, 2.873, 7.903], [-1.051, 1.226, 8.467], [-7.623, 4.105, 8.588], [-8.114, 1.268, 8.983], [-1.228, 4.042, 9.093], [-10.095, 0.018, 9.54], [-3.394, 2.343, 9.405], [-6.724, 0.02, 9.611], [-0.018, 5.489, 9.59], [-10.064, 3.145, 9.445], [-3.258, 5.47, 9.649], [-12.252, 1.498, 10.022], [-5.337, 4.251, 10.165], [-5.874, 1.524, 10.547], [-12.426, 4.218, 10.705], [-7.9, 2.762, 10.999], [-1.124, 0.32, 11.159], [-11.194, 2.795, 11.041], [-4.466, 2.716, 11.048], [-7.848, 5.192, 11.15], [-1.028, 2.748, 11.137], [-9.991, 1.431, 11.67], [-3.074, 3.899, 11.796], [-3.623, 1.129, 12.002], [-10.22, 4.232, 12.076], [-5.775, -0.014, 12.649], [-12.252, 2.389, 12.918], [-2.177, -0.105, 12.781], [-8.932, 5.552, 12.833], [-5.516, 3.128, 12.811], [-12.252, 5.464, 12.877], [-7.783, 1.55, 13.182], [-0.8, 4.141, 13.345], [-1.373, 1.455, 13.541], [-7.885, 4.186, 13.614], [-3.495, 2.545, 14.031], [-10.186, 0.451, 14.359], [-6.768, 2.748, 14.348], [-0.19, 2.635, 14.374], [-3.38, 5.062, 14.348], [-9.932, 2.747, 13.974], [-5.487, 1.188, 14.606], [-11.576, 3.886, 15.426], [-12.366, 2.361, 16.65], [-12.402, 5.191, 16.776], [-14.655, 3.754, 16.822], [-16.832, 2.345, 16.945], [-14.628, 6.489, 16.845], [-16.769, 5.095, 16.267], [-19.018, 3.746, 16.778], [-21.305, 2.372, 16.809], [-19.049, 6.496, 16.572], [-21.252, 5.107, 16.86], [-23.513, 3.757, 16.874], [-23.479, 6.441, 16.592], [-11.634, 3.749, 19.001], [-11.603, 6.524, 18.896], [-13.851, 5.132, 18.998], [-16.11, 3.773, 19.057], [-13.849, 2.375, 18.98], [-16.101, 6.478, 19.061], [-18.308, 5.15, 18.881], [-20.562, 3.757, 19.032], [-18.366, 2.363, 19.015], [-20.547, 6.497, 18.995], [-22.817, 5.153, 18.97], [-22.807, 2.36, 19.02], [-12.342, 2.378, 21.279], [-12.342, 5.132, 21.279], [-14.58, 3.755, 21.279], [-16.818, 2.378, 21.279], [-14.58, 6.509, 21.279], [-16.818, 5.132, 21.279], [-19.056, 3.755, 21.279], [-21.294, 2.378, 21.279], [-19.056, 6.509, 21.279], [-21.294, 5.132, 21.279], [-23.532, 3.755, 21.279], [-23.532, 6.509, 21.279], [-11.596, 3.755, 23.504], [-11.596, 6.509, 23.504], [-13.834, 5.132, 23.504], [-16.072, 3.755, 23.504], [-13.834, 2.378, 23.504], [-16.072, 6.509, 23.504], [-18.31, 5.132, 23.504], [-20.548, 3.755, 23.504], [-18.31, 2.378, 23.504], [-20.548, 6.509, 23.504], [-22.786, 5.132, 23.504], [-22.786, 2.378, 23.504]]}, "structure_relaxed_by_DFT": {"cell_angstrom": [[0.0, 5.508, 0.0], [-13.428, 0.0, 0.0], [0.0, 0.0, 29.004]], "elements": ["O", "O", "La", "O", "Ga", "Ga", "O", "La", "O", "O", "O", "O", "La", "O", "Ga", "Ga", "O", "La", "O", "O", "O", "O", "La", "O", "Ga", "Ga", "O", "La", "O", "O", "O", "O", "La", "O", "Ga", "Ga", "O", "La", "O", "O", "O", "O", "La", "O", "Ga", "Ga", "O", "La", "O", "O", "O", "O", "La", "O", "Ga", "Ga", "O", "La", "O", "O", "Re", "Re", "Re", "Re", "Re", "Re", "Re", "Re", "Re", "Re", "Re", "Re", "Re", "Re", "Re", "Re", "Re", "Re", "Re", "Re", "Re", "Re", "Re", "Re", "Re", "Re", "Re", "Re", "Re", "Re", "Re", "Re", "Re", "Re", "Re", "Re", "Re", "Re", "Re", "Re", "Re", "Re", "Re", "Re", "Re", "Re", "Re", "Re"], "positions_angstrom": [[-12.5, 0.548, 5.5], [-5.732, 4.667, 5.714], [-1.047, 5.444, 6.384], [-7.574, 2.326, 6.558], [-11.152, 5.506, 6.522], [-4.421, 0.019, 6.577], [-0.87, 3.146, 6.55], [-7.69, 0.042, 6.486], [-3.196, 1.364, 6.61], [-9.814, 4.277, 6.776], [-10.318, 1.453, 7.332], [-3.433, 4.195, 7.437], [-12.398, 2.671, 7.899], [-5.589, 0.497, 8.012], [-2.248, 2.703, 7.809], [-8.956, 2.759, 7.796], [-12.283, 5.054, 8.016], [-5.59, 2.873, 7.903], [-1.051, 1.226, 8.467], [-7.623, 4.105, 8.588], [-8.114, 1.268, 8.983], [-1.228, 4.042, 9.093], [-10.095, 0.018, 9.54], [-3.394, 2.343, 9.405], [-6.724, 0.02, 9.611], [-0.018, 5.489, 9.59], [-10.064, 3.145, 9.445], [-3.258, 5.47, 9.649], [-12.252, 1.498, 10.022], [-5.337, 4.251, 10.165], [-5.873, 1.526, 10.552], [-12.424, 4.218, 10.682], [-7.929, 2.757, 11.025], [-1.137, 0.338, 11.142], [-11.179, 2.786, 11.04], [-4.464, 2.714, 11.06], [-7.828, 5.175, 11.14], [-1.006, 2.756, 11.153], [-9.968, 1.39, 11.577], [-3.075, 3.922, 11.796], [-3.626, 1.139, 12.013], [-10.183, 4.138, 12.036], [-5.782, -0.02, 12.621], [-12.235, 2.41, 12.874], [-2.146, -0.079, 12.779], [-8.954, 5.526, 12.774], [-5.515, 3.148, 12.867], [-12.22, 5.466, 12.841], [-7.766, 1.506, 13.173], [-0.795, 4.151, 13.353], [-1.361, 1.505, 13.515], [-7.924, 4.144, 13.579], [-3.435, 2.606, 14.018], [-10.252, 0.428, 14.094], [-6.876, 2.754, 14.365], [-0.132, 2.643, 14.39], [-3.297, 5.076, 14.386], [-9.992, 2.706, 14.041], [-5.397, 1.189, 14.571], [-11.512, 4.045, 15.534], [-12.382, 2.501, 16.712], [-12.387, 5.322, 16.905], [-14.682, 3.892, 16.991], [-16.894, 2.309, 17.094], [-14.601, 6.643, 17.032], [-16.739, 5.188, 16.284], [-18.89, 4.025, 17.024], [-21.172, 2.55, 16.95], [-19.061, 6.668, 16.422], [-21.22, 5.262, 17.079], [-23.502, 3.944, 17.042], [-23.479, 6.666, 17.002], [-11.639, 3.912, 19.076], [-11.644, 6.675, 19.061], [-13.887, 5.272, 19.13], [-16.156, 3.926, 19.139], [-13.865, 2.547, 19.075], [-16.113, 6.646, 19.232], [-18.324, 5.366, 19.111], [-20.583, 3.936, 19.186], [-18.398, 2.54, 19.189], [-20.581, 6.691, 19.13], [-22.833, 5.314, 19.176], [-22.816, 2.537, 19.148], [-12.361, 2.549, 21.461], [-12.361, 5.303, 21.461], [-14.599, 3.926, 21.461], [-16.837, 2.549, 21.461], [-14.599, 6.68, 21.461], [-16.837, 5.303, 21.461], [-19.075, 3.926, 21.461], [-21.313, 2.549, 21.461], [-19.075, 6.68, 21.461], [-21.313, 5.303, 21.461], [-23.551, 3.926, 21.461], [-23.551, 6.68, 21.461], [-11.615, 3.926, 23.686], [-11.615, 6.68, 23.686], [-13.853, 5.303, 23.686], [-16.091, 3.926, 23.686], [-13.853, 2.549, 23.686], [-16.091, 6.68, 23.686], [-18.329, 5.303, 23.686], [-20.567, 3.926, 23.686], [-18.329, 2.549, 23.686], [-20.567, 6.68, 23.686], [-22.805, 5.303, 23.686], [-22.805, 2.549, 23.686]]}, "notes_on_the_results": {"warnings": ["This interface has reacted: the film has pulled 1 O out of place, breaking each one's shortest bond to the ceramic. So these works are not those of an intact interface.", "The ceramic's top, from which the height is taken, is at its highest O, and 0.41 Å above the bare face's. Of the atoms in its outer 1 Å, 2 of 3 O have risen by 0.28 to 0.41 Å, 2 of 2 Ga have risen by 0.26 to 0.29 Å, 1 of 3 O has sunk by 0.36 Å and 2 of 2 La have sunk by 0.16 to 0.23 Å."]}, "run_times": ["search of a film's placings with PET-MAD (108 atoms): 122 s on 16 vCPUs (AMD EPYC).", "r²SCAN+rVV10 relaxation of a slab, 5 runs (48 to 108 atoms): 52 to 970 s each on 16 vCPUs (AMD EPYC, Intel Xeon).", "r²SCAN+rVV10 levels of a slab (108 atoms): 103 s on 16 vCPUs (AMD EPYC)."]}